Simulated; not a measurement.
{"formula": "V2Co3Ir3", "space_group": "Pmmm", "property": "magnetic moments under pressure", "method": {"name": "r²SCAN, from cells of slightly less and more volume with the shape and atoms relaxed, at 0 K", "program": "dft", "known_error": "In our tests of r²SCAN on three strongly magnetic metals, the net moment's fall with pressure was within 12% of the measured one in two of them, but three times too small in YFe₂, and in 29 crystals whose d ln m/d ln V was 1 or more, another meta-GGA found no magnetic order in half, and typically differed by a factor of two in the rest."}, "notes": ["The values leave out spin–orbit coupling.", "The remaining notes are on the crystal's structure and ground state.", "r²SCAN puts the magnetic metals Cr, Fe and Co too low in energy beside many of their compounds, so one that has been made can seem unstable, most of all where that element is among its competing phases.", "r²SCAN can give a metal moments that are too large, or that the real one lacks, and can choose the wrong order."], "caution": "The crystal's structure or ground state is in some doubt; see the notes after the results.", "values": {"log_moment_slope_with_log_volume": 4.63, "hydrostatic_bulk_modulus_GPa": 242}, "structure": {"cell": {"a": 3.72, "b": 3.723, "c": 7.226}, "sites": [["V", "2q", 0, 0, 0.2476], ["Co", "1e", 0, 0.5, 0], ["Co", "2t", 0.5, 0.5, 0.2482], ["Ir", "1b", 0.5, 0, 0], ["Ir", "1d", 0.5, 0, 0.5], ["Ir", "1g", 0, 0.5, 0.5]], "relaxed_in": "r²SCAN", "starting_structure": "a calculated one from the Alexandria database"}, "ground_state": {"method": "r²SCAN", "program": "dft", "energy_above_hull_meV_per_atom": 81, "magnetic_order": "antiferromagnetic", "kind_of_order_is_decided_in_this_method": false}, "notes_on_the_results": {"notes": ["With 2% less and more volume (steps of 0.02 in ln V), and the shape and atoms relaxed, in the same magnetic order, the pressure changes by +5.05 and −4.63 GPa, which is a bulk modulus of 242 GPa. Each 1% of volume changes a by 0.35%, b by 0.30% and c by 0.35%.", "The integral of the spin density's size, which is 0.56 μB per atom, changes by −9.99% when squeezed and by +8.52% when stretched, so d ln m/d ln V is 4.63.", "The remaining notes are on the crystal's structure and ground state.", "The magnetic order is undecided, since the lowest states are too close to rank with confidence."]}, "run_times": {"this_property": ["r²SCAN relaxation in a fixed cell, 6 runs (16 atoms, 448 k-points, spin-polarised): from 53 s (1 step) to 1.8 min (4 steps) on 16 vCPUs (AMD EPYC), summing to 8.0 min."]}}